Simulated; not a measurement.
{"material": "ZrNI on Mo₀.₇₅W₀.₂₅S₂", "family": "stacked monolayers of unlike semiconductors", "design": {"first": "Mo0.75W0.25S2", "second": "ZrNI"}, "what": "The band offsets of one monolayer on another. The barrier for an electron is the second sheet's conduction edge less the first's, and for a hole the first's valence edge less the second's. Where a sheet's two faces are of different elements, the one named last faces the other sheet. A polar sheet's free structure may be given either way up. No sheet's stability was tested. Structures are Cartesian, in Å.", "method": "Each free sheet is relaxed in r²SCAN+rVV10 within its structure type, after a rough relaxation in PBEsol. Its band edges against the vacuum are HSE06's, with r²SCAN's shift by spin–orbit coupling. A slightly strained common cell, relaxed in r²SCAN+rVV10, adds the dipole that joining makes. It stands for a twisted or incommensurate stack, on which the spacing and binding depend. The sheets' mixing of states and screening of each other are left out, as are excitons, and an alloy is one ordered cell. All is in VASP, without spin polarisation.", "check_against_measurements": {"summary": "No barrier for electrons was scored against a measurement in this family. Five between dichalcogenides of Mo, W or Pt were missed by 0.07 eV on average (Baranowski 2017, Li 2021, Catanzaro 2023, Zhao 2024, Zhang 2025). The one that was found for another sheet, from MoS₂ into BN, is converted from two measurements for holes that disagree (Xing 2020, Huberich 2026), and the calculation is 1.3 eV under their mean. The barrier for holes failed its check, mostly through doubtful measurements that it missed by up to 2.8 eV, as from WSe₂ into SnS₂ (Zribi 2019). It was 0.4 to 0.5 eV too small into BN from three dichalcogenides (Ulstrup 2019, Sushko 2020, Magorrian 2022), and 0.4 too large from MoSe₂ into PbI₂ (Xiao 2020). From WS₂ into GaS it is 0.97 eV, against 0.58 for stoichiometric GaS and 0.92 for a sulphur-poor film (Lu 2021). The least change below is a guess from those misses. No binding energy was checked.", "properties": {"barrier for electrons": {"bar": "unchecked", "least_change_taken_as_resolved": "0.6 eV"}}, "failed": {"barrier for holes": "an error in a change of 1.12 eV, against a bar of 0.35 and 1.07 for predicting no change, mostly through three doubtful measurements among nine"}}, "caution": "Some of these results are doubtful; see the notes after them.", "first": {"name": "Mo0.75W0.25S2", "formula": "Mo3WS8", "structure_type": "trigonal prisms, with the metals ordered in a 2×2 cell", "edges_against_the_facing_vacuum_eV": {"r2SCAN": {"valence": -6.063, "conduction": -4.268}, "HSE06": {"valence": -6.303, "conduction": -4.122}, "HSE06_with_spin_orbit_shift": {"valence": -6.196, "conduction": -4.132}}, "edges_in_this_cell's_zone": ["K", "K"], "gap_eV": 2.064, "least_direct_gap_eV": 2.064, "vacuum_rise_from_far_to_facing_side_eV": 0.0, "before_relaxing": {"symbols": ["S", "Mo", "S", "S", "Mo", "S", "S", "Mo", "S", "S", "W", "S"], "cell": [[6.3142, 0.0, 0.0], [-3.1571, 5.468258, 0.0], [0.0, 0.0, 17.153204]], "positions": [[-0.0, 1.822753, 7.0], [0.0, 0.0, 8.576602], [-0.0, 1.822753, 10.153204], [-1.57855, 4.556881, 7.0], [-1.57855, 2.734129, 8.576602], [-1.57855, 4.556881, 10.153204], [3.1571, 1.822753, 7.0], [3.1571, 0.0, 8.576602], [3.1571, 1.822753, 10.153204], [1.57855, 4.556881, 7.0], [1.57855, 2.734129, 8.576602], [1.57855, 4.556881, 10.153204]]}, "relaxed": {"symbols": ["S", "Mo", "S", "S", "Mo", "S", "S", "Mo", "S", "S", "W", "S"], "cell": [[6.349669, 0.0, 0.0], [-3.174834, 5.498974, 0.0], [0.0, 0.0, 17.115936]], "positions": [[0.002438, 1.834399, 7.001207], [-3.170105, 5.496244, 8.557968], [0.002438, 1.834399, 10.114729], [-1.587417, 4.582479, 7.0], [-1.587417, 2.754948, 8.557968], [-1.587417, 4.582479, 10.115936], [3.172396, 1.834399, 7.001207], [-0.00473, 5.496244, 8.557968], [3.172396, 1.834399, 10.114729], [1.587417, 4.579663, 7.001207], [1.587417, 2.749487, 8.557968], [1.587417, 4.579663, 10.114729]]}}, "second": {"name": "ZrNI", "formula": "ZrNI", "structure_type": "like β-ZrNCl", "edges_against_the_facing_vacuum_eV": {"r2SCAN": {"valence": -5.432, "conduction": -4.397}, "HSE06": {"valence": -5.728, "conduction": -4.191}, "HSE06_with_spin_orbit_shift": {"valence": -5.343, "conduction": -4.175}}, "edges_in_this_cell's_zone": ["Γ", "K"], "gap_eV": 1.168, "least_direct_gap_eV": 2.398, "vacuum_rise_from_far_to_facing_side_eV": -0.0, "before_relaxing": {"symbols": ["I", "Zr", "N", "N", "Zr", "I"], "cell": [[3.62, 0.0, 0.0], [-1.81, 3.135012, 0.0], [0.0, 0.0, 21.206068]], "positions": [[1.81, 1.045004, 7.0], [0.0, 0.0, 9.303034], [-0.0, 2.090008, 9.753034], [0.0, 0.0, 11.453034], [-0.0, 2.090008, 11.903034], [1.81, 1.045004, 14.206068]]}, "relaxed": {"symbols": ["I", "Zr", "N", "N", "Zr", "I"], "cell": [[3.727446, 0.0, 0.0], [-1.863723, 3.228063, 0.0], [0.0, 0.0, 20.955264]], "positions": [[1.863723, 1.076021, 7.0], [0.0, -0.0, 9.203664], [0.0, 2.152042, 9.609057], [0.0, -0.0, 11.346207], [0.0, 2.152042, 11.7516], [1.863723, 1.076021, 13.955264]]}}, "alignment": "type I, with both carriers lowest in ZrNI", "barriers_from_first_into_second_eV": {"electron": -0.153, "hole": -0.743}, "stack": {"principal_strains": [[0.0296, 0.0296], [-0.0271, -0.0271]], "spacing_A": 3.562, "rigid_binding_meV_per_A2": 16.56, "rise_of_second_sheet_by_the_dipole_eV": -0.11, "before_relaxing": {"symbols": ["S", "Mo", "S", "S", "Mo", "S", "S", "Mo", "S", "S", "W", "S", "S", "Mo", "S", "S", "Mo", "S", "S", "Mo", "S", "S", "W", "S", "S", "Mo", "S", "S", "Mo", "S", "S", "Mo", "S", "S", "W", "S", "S", "Mo", "S", "S", "Mo", "S", "S", "Mo", "S", "S", "W", "S", "I", "Zr", "N", "N", "Zr", "I", "I", "Zr", "N", "N", "Zr", "I", "I", "Zr", "N", "N", "Zr", "I", "I", "Zr", "N", "N", "Zr", "I", "I", "Zr", "N", "N", "Zr", "I", "I", "Zr", "N", "N", "Zr", "I", "I", "Zr", "N", "N", "Zr", "I", "I", "Zr", "N", "N", "Zr", "I", "I", "Zr", "N", "N", "Zr", "I", "I", "Zr", "N", "N", "Zr", "I", "I", "Zr", "N", "N", "Zr", "I", "I", "Zr", "N", "N", "Zr", "I", "I", "Zr", "N", "N", "Zr", "I"], "cell": [[13.074656, 0.0, 0.0], [-6.537328, 11.322984, 0.0], [0.0, 0.0, 27.6082]], "positions": [[0.00251, 1.888613, 7.001207], [-3.263795, 5.658681, 8.557968], [0.00251, 1.888613, 10.114729], [-1.634332, 4.717911, 7.0], [-1.634332, 2.836368, 8.557968], [-1.634332, 4.717911, 10.115936], [3.266153, 1.888613, 7.001207], [-0.00487, 5.658681, 8.557968], [3.266153, 1.888613, 10.114729], [1.634332, 4.715012, 7.001207], [1.634332, 2.830746, 8.557968], [1.634332, 4.715012, 10.114729], [-3.266154, 7.550105, 7.001207], [-6.532459, 11.320173, 8.557968], [-3.266154, 7.550105, 10.114729], [-4.902996, 10.379403, 7.0], [-4.902996, 8.49786, 8.557968], [-4.902996, 10.379403, 10.115936], [-0.00251, 7.550105, 7.001207], [-3.273534, 11.320173, 8.557968], [-0.00251, 7.550105, 10.114729], [-1.634332, 10.376504, 7.001207], [-1.634332, 8.492238, 8.557968], [-1.634332, 10.376504, 10.114729], [6.539838, 1.888613, 7.001207], [3.273533, 5.658681, 8.557968], [6.539838, 1.888613, 10.114729], [4.902996, 4.717911, 7.0], [4.902996, 2.836368, 8.557968], [4.902996, 4.717911, 10.115936], [9.803482, 1.888613, 7.001207], [6.532458, 5.658681, 8.557968], [9.803482, 1.888613, 10.114729], [8.17166, 4.715012, 7.001207], [8.17166, 2.830746, 8.557968], [8.17166, 4.715012, 10.114729], [3.271174, 7.550105, 7.001207], [0.004869, 11.320173, 8.557968], [3.271174, 7.550105, 10.114729], [1.634332, 10.379403, 7.0], [1.634332, 8.49786, 8.557968], [1.634332, 10.379403, 10.115936], [6.534818, 7.550105, 7.001207], [3.263794, 11.320173, 8.557968], [6.534818, 7.550105, 10.114729], [4.902996, 10.376504, 7.001207], [4.902996, 8.492238, 8.557968], [4.902996, 10.376504, 10.114729], [5.841586, 7.428323, 20.6082], [7.853071, 8.008989, 18.404536], [7.3502, 5.976659, 17.999143], [7.853071, 8.008989, 16.261993], [7.3502, 5.976659, 15.8566], [5.841586, 7.428323, 13.652936], [6.847328, 3.944328, 20.6082], [8.858814, 4.524994, 18.404536], [8.355943, 2.492663, 17.999143], [8.858814, 4.524994, 16.261993], [8.355943, 2.492663, 15.8566], [6.847328, 3.944328, 13.652936], [7.853071, 0.460333, 20.6082], [9.864557, 1.040999, 18.404536], [2.824358, 10.331652, 17.999143], [9.864557, 1.040999, 16.261993], [2.824358, 10.331652, 15.8566], [7.853071, 0.460333, 13.652936], [2.321486, 8.299322, 20.6082], [4.332972, 8.879988, 18.404536], [3.8301, 6.847657, 17.999143], [4.332972, 8.879988, 16.261993], [3.8301, 6.847657, 15.8566], [2.321486, 8.299322, 13.652936], [3.327229, 4.815327, 20.6082], [5.338714, 5.395993, 18.404536], [4.835843, 3.363662, 17.999143], [5.338714, 5.395993, 16.261993], [4.835843, 3.363662, 15.8566], [3.327229, 4.815327, 13.652936], [4.332971, 1.331332, 20.6082], [6.344457, 1.911998, 18.404536], [-0.695742, 11.202651, 17.999143], [6.344457, 1.911998, 16.261993], [-0.695742, 11.202651, 15.8566], [4.332971, 1.331332, 13.652936], [-1.198614, 9.170321, 20.6082], [0.812872, 9.750987, 18.404536], [0.31, 7.718656, 17.999143], [0.812872, 9.750987, 16.261993], [0.31, 7.718656, 15.8566], [-1.198614, 9.170321, 13.652936], [-0.192871, 5.686326, 20.6082], [1.818615, 6.266991, 18.404536], [1.315743, 4.234661, 17.999143], [1.818615, 6.266991, 16.261993], [1.315743, 4.234661, 15.8566], [-0.192871, 5.686326, 13.652936], [0.812872, 2.20233, 20.6082], [2.824357, 2.782996, 18.404536], [2.321486, 0.750666, 17.999143], [2.824357, 2.782996, 16.261993], [2.321486, 0.750666, 15.8566], [0.812872, 2.20233, 13.652936], [-4.718714, 10.04132, 20.6082], [-2.707228, 10.621985, 18.404536], [-3.210099, 8.589655, 17.999143], [-2.707228, 10.621985, 16.261993], [-3.210099, 8.589655, 15.8566], [-4.718714, 10.04132, 13.652936], [9.361686, 6.557324, 20.6082], [-1.701485, 7.13799, 18.404536], [-2.204357, 5.10566, 17.999143], [-1.701485, 7.13799, 16.261993], [-2.204357, 5.10566, 15.8566], [9.361686, 6.557324, 13.652936], [10.367428, 3.073329, 20.6082], [-0.695743, 3.653995, 18.404536], [11.876042, 1.621665, 17.999143], [-0.695743, 3.653995, 16.261993], [11.876042, 1.621665, 15.8566], [10.367428, 3.073329, 13.652936], [4.835843, 10.912318, 20.6082], [0.31, 0.17, 18.404536], [6.344457, 9.460654, 17.999143], [0.31, 0.17, 16.261993], [6.344457, 9.460654, 15.8566], [4.835843, 10.912318, 13.652936]]}, "relaxed": {"symbols": ["S", "Mo", "S", "S", "Mo", "S", "S", "Mo", "S", "S", "W", "S", "S", "Mo", "S", "S", "Mo", "S", "S", "Mo", "S", "S", "W", "S", "S", "Mo", "S", "S", "Mo", "S", "S", "Mo", "S", "S", "W", "S", "S", "Mo", "S", "S", "Mo", "S", "S", "Mo", "S", "S", "W", "S", "I", "Zr", "N", "N", "Zr", "I", "I", "Zr", "N", "N", "Zr", "I", "I", "Zr", "N", "N", "Zr", "I", "I", "Zr", "N", "N", "Zr", "I", "I", "Zr", "N", "N", "Zr", "I", "I", "Zr", "N", "N", "Zr", "I", "I", "Zr", "N", "N", "Zr", "I", "I", "Zr", "N", "N", "Zr", "I", "I", "Zr", "N", "N", "Zr", "I", "I", "Zr", "N", "N", "Zr", "I", "I", "Zr", "N", "N", "Zr", "I", "I", "Zr", "N", "N", "Zr", "I", "I", "Zr", "N", "N", "Zr", "I"], "cell": [[13.074656, 0.0, 0.0], [-6.537328, 11.322984, 0.0], [0.0, 0.0, 27.695545]], "positions": [[0.002652, 1.891851, 7.00556], [-3.261286, 5.65936, 8.537317], [-0.001879, 1.886756, 10.056404], [-1.635537, 4.719422, 7.007845], [-1.638023, 2.838783, 8.535095], [-1.637597, 4.719092, 10.071017], [3.263239, 1.892606, 7.005805], [-0.007806, 5.658254, 8.538763], [3.257624, 1.892049, 10.06136], [1.633913, 4.713465, 7.010597], [1.631342, 2.831519, 8.53456], [1.631595, 4.710769, 10.068044], [-3.26082, 7.550852, 7.007461], [-6.53321, 11.319506, 8.526987], [-3.260824, 7.558218, 10.060455], [-4.903199, 10.38143, 7.0], [-4.90125, 8.5014, 8.528323], [-4.907157, 10.383861, 10.050946], [-0.004957, 7.551458, 7.008234], [-3.275656, 11.322202, 8.531272], [-0.004244, 7.55311, 10.067031], [-1.632058, 10.375338, 7.008599], [-1.632165, 8.494968, 8.535732], [-1.635907, 10.378631, 10.062896], [6.542309, 1.88987, 7.011481], [3.275501, 5.65544, 8.538021], [6.541797, 1.889866, 10.069021], [4.902579, 4.717318, 7.007878], [4.902439, 2.838736, 8.538158], [4.905086, 4.718866, 10.069619], [9.798369, 1.890651, 7.006581], [6.532678, 5.657216, 8.535253], [9.798784, 1.884957, 10.062614], [8.173174, 4.711757, 7.010123], [8.170947, 2.830736, 8.538375], [8.175658, 4.714219, 10.066392], [3.272568, 7.548229, 7.008188], [0.007174, 11.31983, 8.538603], [3.279552, 7.546858, 10.062564], [1.632074, 10.378938, 7.006813], [1.635223, 8.497944, 8.536716], [1.635548, 10.375094, 10.067941], [6.53347, 7.549523, 7.001994], [3.260596, 11.317196, 8.532878], [6.538623, 7.553904, 10.053886], [4.901339, 10.372576, 7.003198], [4.904743, 8.488931, 8.529627], [4.904651, 10.368021, 10.050838], [5.842027, 7.428078, 20.69547], [7.853185, 8.008346, 18.469386], [7.350046, 5.976379, 18.039326], [7.852411, 8.007944, 16.281286], [7.349992, 5.975922, 15.85288], [5.833468, 7.427946, 13.631443], [6.847603, 3.944271, 20.694908], [8.858076, 4.524115, 18.467933], [8.355638, 2.491605, 18.039193], [8.857573, 4.523649, 16.279957], [8.355043, 2.491134, 15.851133], [6.844116, 3.943114, 13.619512], [7.85327, 0.460225, 20.69488], [9.865267, 1.040549, 18.468568], [2.824001, 10.331564, 18.039267], [9.864642, 1.041709, 16.28061], [2.823504, 10.332201, 15.852876], [7.854194, 0.463742, 13.620446], [2.321678, 8.299458, 20.695391], [4.333054, 8.879653, 18.469946], [3.830545, 6.847431, 18.040458], [4.331866, 8.879879, 16.281744], [3.830271, 6.847784, 15.852536], [2.317325, 8.303561, 13.622915], [3.327043, 4.815212, 20.695545], [5.338151, 5.39527, 18.469645], [4.835408, 3.363823, 18.039782], [5.33805, 5.394863, 16.28126], [4.836128, 3.364184, 15.851678], [3.325835, 4.815821, 13.620076], [4.333073, 1.331367, 20.695097], [6.343968, 1.911808, 18.468504], [-0.695655, 11.202001, 18.039073], [6.344314, 1.911727, 16.281281], [-0.695671, 11.202045, 15.851325], [4.33835, 1.32706, 13.623478], [-1.198534, 9.170172, 20.695062], [0.812621, 9.751053, 18.469032], [0.311107, 7.719052, 18.039312], [0.81223, 9.751022, 16.279981], [0.310827, 7.718586, 15.850787], [-1.197521, 9.164403, 13.621941], [-0.192787, 5.686184, 20.694758], [1.8191, 6.267191, 18.469146], [1.316636, 4.234654, 18.038878], [1.819082, 6.267509, 16.280058], [1.316814, 4.234861, 15.851389], [-0.191619, 5.686283, 13.618134], [0.812765, 2.202347, 20.694842], [2.824779, 2.782819, 18.469433], [2.322494, 0.751215, 18.0393], [2.826477, 2.783439, 16.280505], [2.323311, 0.751138, 15.853335], [0.820783, 2.204207, 13.628594], [-4.718745, 10.041325, 20.695018], [-2.706885, 10.621917, 18.468367], [-3.210702, 8.589654, 18.039077], [-2.705884, 10.621631, 16.280854], [-3.210485, 8.589422, 15.852977], [-4.716956, 10.036224, 13.635656], [-3.712679, 6.55718, 20.694739], [-1.700805, 7.138221, 18.468135], [-2.204933, 5.10617, 18.038779], [-1.700886, 7.137674, 16.280403], [-2.20521, 5.106229, 15.850237], [-3.716461, 6.551797, 13.625306], [10.367716, 3.073241, 20.694389], [-0.695232, 3.655486, 18.467963], [11.877152, 1.622137, 18.039314], [-0.695198, 3.655603, 16.279636], [11.877696, 1.622349, 15.852848], [10.370068, 3.077731, 13.621869], [4.835997, 10.912283, 20.694822], [0.310504, 0.169751, 18.468675], [6.344332, 9.459631, 18.040212], [0.311263, 0.170274, 16.282315], [6.343653, 9.459931, 15.854847], [4.836417, 10.919294, 13.634662]]}}, "notes_on_the_results": {"warnings": ["One barrier is too near zero for this method to settle the type of alignment."]}, "run_times": ["r²SCAN+rVV10 relaxation of a free sheet in VASP, on 5×5 k-points (12 atoms): 1,232 s on 16 vCPUs (AMD EPYC).", "r²SCAN and HSE06 bands of a free sheet in VASP, on 6×6 k-points (12 atoms): 206 s on 60 vCPUs (Intel Xeon).", "r²SCAN bands of a free sheet with spin–orbit coupling in VASP, on 6×6 k-points (12 atoms): 203 s on 60 vCPUs (Intel Xeon).", "r²SCAN+rVV10 relaxation of a free sheet in VASP, on 9×9 k-points (6 atoms): 434 s on 16 vCPUs (AMD EPYC).", "r²SCAN and HSE06 bands of a free sheet in VASP, on 12×12 k-points (6 atoms): 520 s on 16 vCPUs (AMD EPYC).", "r²SCAN bands of a free sheet with spin–orbit coupling in VASP, on 24×24 k-points (6 atoms): 272 s on 16 vCPUs (Intel Xeon).", "r²SCAN+rVV10 search for the stack's spacing in VASP, on 2×2 k-points (126 atoms): 4,065 s on 60 vCPUs (AMD EPYC).", "r²SCAN+rVV10 relaxation of the stack in VASP, on 2×2 k-points, 2 runs (126 atoms): 1,702 to 3,639 s each on 60 vCPUs (AMD EPYC).", "r²SCAN+rVV10 energy and dipole of the stack in VASP, on 2×2 k-points (126 atoms): 1,579 s on 60 vCPUs (AMD EPYC).", "r²SCAN+rVV10 energy and dipole of the stack's lower sheet in VASP, on 2×2 k-points (48 atoms): 1,076 s on 60 vCPUs (AMD EPYC).", "r²SCAN+rVV10 energy and dipole of the stack's upper sheet in VASP, on 2×2 k-points (78 atoms): 938 s on 60 vCPUs (AMD EPYC)."]}